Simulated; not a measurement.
{"formula": "La4IrGe2", "space_group": "C2/m", "property": "magnetic moments under pressure", "method": {"name": "r²SCAN, from cells of slightly less and more volume with the shape and atoms relaxed, at 0 K", "program": "dft", "known_error": "In our tests of r²SCAN on three strongly magnetic metals, the net moment's fall with pressure was within 12% of the measured one in two of them, but three times too small in YFe₂, and in 29 crystals whose d ln m/d ln V was 1 or more, another meta-GGA found no magnetic order in half, and typically differed by a factor of two in the rest."}, "notes": ["The values leave out spin–orbit coupling."], "caution": "The crystal's structure or ground state is in some doubt; see the notes after the results.", "values": {"log_moment_slope_with_log_volume": null, "hydrostatic_bulk_modulus_GPa": 58.1}, "structure": {"cell": {"a": 11.514, "b": 4.629, "c": 8.673, "beta": 121.41}, "sites": [["La", "4i", 0.0817, 0, 0.3604], ["La", "4i", 0.3169, 0, 0.9335], ["Ir", "2a", 0, 0, 0], ["Ge", "4i", 0.3737, 0, 0.3579]], "relaxed_in": "r²SCAN", "starting_structure": "a calculated one from the Alexandria database"}, "ground_state": {"method": "r²SCAN", "program": "dft", "energy_above_hull_meV_per_atom": 66, "magnetic_order": "ferromagnetic", "kind_of_order_is_decided_in_this_method": false}, "notes_on_the_results": {"notes": ["With 2% less and more volume (steps of 0.02 in ln V), and the shape and atoms relaxed, in the same magnetic order, the pressure changes by +1.21 and −1.11 GPa, which is a bulk modulus of 58.1 GPa. Each 1% of volume changes a by 0.53%, b by 0.22% and c by 0.31%, and the angles too.", "The moments are too weak for a slope, at 0.000 μB per atom. From the squeezed cell to the stretched one, the integral of the spin density's size is 0.036, 0.000 and 0.000 μB per atom.", "The remaining notes are on the crystal's structure and ground state.", "DFT often gives a metal weak moments that the real one lacks, so this one's may not be real."]}, "run_times": {"this_property": ["r²SCAN relaxation in a fixed cell, 9 runs (7 atoms, 450 k-points, spin-polarised): from 46 s (2 steps) to 5.9 min (5 steps) on 16 vCPUs, summing to 20 min."]}}